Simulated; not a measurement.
{"formula": "ZnMo2O4", "space_group": "Fd-3m", "property": "quasiparticle band gap", "method": {"name": "G₀W₀ from r²SCAN, without phonons or spin–orbit coupling, but for the values that name the coupling", "program": "VASP 6.6.1", "known_error": "We have no test on such magnets, and in our tests on 16 magnetic insulators of 3d metals, G₀W₀ from r²SCAN missed the measured gap, mostly an optical one, by 0.35 eV on average and by 1.1 at worst, and was usually too narrow."}, "notes": ["The d orbitals of Mo are filled as in the ground state, but neither r²SCAN nor G₀W₀ has a U.", "Whether the gap is direct is judged in the zone of the magnetic cell, which is twice as large as the crystal's primitive cell and folds its bands.", "VASP gives the quasiparticle levels, in the ground state's magnetic order, and our own scripts extrapolate them in k-points and basis and interpolate them between k-points.", "The remaining notes are on the crystal's structure and ground state.", "The gap in r²SCAN+U may be too narrow, but a U on Mo or W can also open a gap in a crystal that is really a metal.", "r²SCAN+U can choose the wrong magnetic order, or give one to a crystal that really has none."], "caution": "Some of these results are doubtful; see the notes after them.", "structure": {"origin_choice": 2, "cell": {"a": 8.763}, "sites": [["Zn", "8a", 0.125, 0.125, 0.125], ["Mo", "16d", 0.5, 0.5, 0.5], ["O", "32e", 0.2558, 0.2558, 0.2558]], "relaxed_in": "r²SCAN+U (U = 2.7 eV on Mo)", "starting_structure": "a calculated one from the Materials Project"}, "values": {"band_gap_eV": 1.99, "gap_type": "direct, or nearly so", "least_direct_gap_eV": 1.99, "numerical_error_eV": 0.17, "band_gap_with_spin_orbit_eV": 1.99, "band_gap_in_r²SCAN_eV": 1.36, "quasiparticle_weight_at_valence_top": 0.72, "quasiparticle_weight_at_conduction_bottom": 0.73}, "ground_state": {"method": "r²SCAN+U", "program": "our DFT code", "energy_above_hull_meV_per_atom": 0, "band_gap_eV": 2.44, "magnetic_order": "antiferromagnetic"}, "notes_on_the_results": {"notes": ["Other k-points, in another valley or along a flat band, lie so near an edge in energy that whether the gap is direct is too close to tell.", "In r²SCAN+U the conduction-band bottom lies elsewhere.", "By their charge within the atoms' spheres, the states at the top are 62% Mo d and 22% O p, and those at the bottom 54% Mo d and 12% O p. In these runs r²SCAN's own gap is 1.36 eV. The electrons' permittivity ε∞, in the RPA on r²SCAN's orbitals, is 7.0 on the finest mesh, and 7.9 on the one before. The quasiparticles' weights Z are 0.72 at the top and 0.73 at the bottom.", "Convergence: meshes of 2 and 8 k-points, with the screening and the empty bands cut off at 100 eV, put the two edge states 1.89 eV apart. Extrapolating the mesh changes that by +0.01 eV, and extrapolating the basis by +0.10 eV. These steps are numerical, and only their sum is G₀W₀'s gap. The basis's effect was found by G₀W₀ from r²SCAN+U on a coarse mesh, in the chemical cell with parallel spins, with cutoffs of up to 340 eV, and carried to these states by a fit on their orbitals. The gap's numerical error is about ±0.17 eV, mostly from the basis.", "With spin–orbit coupling and the spins along c, the gap is 1.99 eV. The shifts are those of like states in PBEsol+U, at the edges' k-points and others near them in energy. They are found in a fixed potential, so any reordering of the d orbitals is left out. Self-consistent r²SCAN+U was tried first, but didn't finish, or didn't reach this state or find its like levels.", "The remaining notes are on the crystal's structure and ground state.", "The crystal's relaxation began in space group R-3m with 14 atoms in the primitive cell, and ended within 0.03 Å of the higher symmetry of space group Fd-3m.", "In its magnetic order, a distortion strains the crystal by up to 0.9% and shifts atoms by up to 0.04 Å, which is averaged out in the structure that is given.", "A U works against bonds between atoms of Mo or W, and favours moments in their place. In this crystal, atoms of Mo or W have moments, and their polyhedra share edges or faces. Not all such neighbours really bond. But if these do, their moments, their couplings and the gap may be false, and a form with shorter bonds may be more stable. An oxide may also seem much more stable than it is: of 36 with such moments, the U lowered the energy above the hull in 28, and by over 100 meV per atom in 11."]}, "run_times": {"this_property": ["VASP, G₀W₀@r²SCAN quasiparticle energies with ground states in r²SCAN+U and r²SCAN (28 atoms, 2 k-points, 912 bands, 100 eV screening cutoff, spin-polarised): 8.2 min on 16 vCPUs (Intel Xeon).", "VASP, G₀W₀@r²SCAN quasiparticle energies with ground states in r²SCAN+U and r²SCAN (28 atoms, 2×2×2 k-mesh, 896 bands, 100 eV screening cutoff, spin-polarised): 47 min on 32 vCPUs (AMD EPYC).", "VASP, ground state for G₀W₀, unfinished (14 atoms, 4 k-points): 90 s on 16 vCPUs (Intel Xeon).", "VASP, G₀W₀@r²SCAN+U quasiparticle energies with their ground state (14 atoms, 4 k-points, 448 bands, 100 eV screening cutoff, spin-polarised): 3.4 min on 16 vCPUs (Intel Xeon).", "VASP, G₀W₀@r²SCAN+U quasiparticle energies with their ground state, 2 runs (14 atoms, 4 k-points, spin-polarised): 24 min (1,664 bands, 260 eV screening cutoff) and 46 min (2,464 bands, 340 eV screening cutoff) on 32 vCPUs (AMD EPYC).", "VASP, r²SCAN+U band energies with and without spin–orbit coupling, including their ground state, with its SCF unconverged (28 atoms, 2 k-points, spin-polarised): 92 min on 16 vCPUs (AMD EPYC).", "VASP, PBEsol+U band energies with and without spin–orbit coupling, including ground states in r²SCAN+U and PBEsol+U (28 atoms, 2 k-points, spin-polarised): 10 min on 16 vCPUs (Intel Xeon).", "Together these used 93 vCPU-hours."]}}